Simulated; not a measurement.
{"formula": "Y4Te3Se", "space_group": "R-3m", "property": "optical response and colour of a metal", "method": {"name": "r²SCAN+rVV10", "program": "dft", "known_error": "In our tests on 21 metals, its reflectance near 633 nm missed the measured one by 4 percentage points in the median, but by 19 to 28 in copper, TiN and AuAl₂, and in an earlier test by 38 in VN."}, "notes": ["The spectrum is that of independent particles, without local fields or spin–orbit coupling. The free electrons' damping isn't calculated, but taken as 0.1 eV. The transitions between bands are smeared by 0.1 eV, and their lifetimes, which would smooth peaks and dips, are left out.", "A reflectance is a flat surface's at normal incidence, and the colour is that of its mirror reflection in daylight. They and ε are means over polarisations. The film is free-standing and has that mean ε, and the sunlight is AM1.5G. The sphere is far smaller than the wavelength, and a value for a range is a mean over photon energy. The dip is the lowest clear local minimum from 390 to 750 nm, and its place is only rough.", "The lowest plasmon is taken as the first energy at which ε₁ rises through zero with an ε₂ under 2, or under 5 if that zero is sharp. The strongest peak of energy loss can lie far higher. Over 8 eV ε₁ often grazes zero, so the plasmon can be many eV wide, and another zero could have counted. Its energy hasn't been tested against measurement."], "values": {"unscreened_plasma_energy_of_free_electrons_eV": 3.43, "least_unscreened_plasma_energy_over_polarisations_eV": 2.64, "polarisation_of_plasmon_and_onset": "across c", "lowest_plasmon_eV": 16.09, "interband_onset_eV": null, "reflectance_percent": {"450 nm": 13, "550 nm": 29, "633 nm": 52, "650 nm": 57}, "permittivity_at_633_nm": {"ε1": -3.0, "ε2": 3.4}, "dip_in_reflectance": {"wavelength_nm": 440, "reflectance_percent": 13}, "interband_ε2": {"0.5 eV": 36, "0.75 eV": 21, "1 eV": 32, "1.25 eV": 11, "1.5 eV": 6.1, "2 eV": 3.2, "3 eV": 2.2, "5 eV": 7.9}, "plasmonic_quality_−ε1/ε2_at_633_nm": 0.89, "colour_CIELAB": {"L*": 63, "a*": 15, "b*": 31, "C*": 35}, "sunlight_absorbed_by_an_opaque_piece_percent": 43, "daylight_through_a_10_nm_film_percent": 71, "width_of_hyperbolic_range_eV": 0.14, "absorption_of_a_small_sphere_in_water_um2_per_um3": {"400 to 700 nm": 33, "700 to 1350 nm": 9.7}, "mean_interband_ε2_from_800_to_2500_nm": 20}, "structure": {"cell": {"a": 4.261, "c": 42.146}, "sites": [["Y", "6c", 0, 0, 0.1321], ["Y", "6c", 0, 0, 0.3746], ["Te", "3a", 0, 0, 0], ["Te", "6c", 0, 0, 0.2471], ["Se", "3b", 0, 0, 0.5]], "relaxed_in": "r²SCAN+rVV10", "starting_structure": "a calculated one from the Alexandria database"}, "ground_state": {"method": "r²SCAN+rVV10", "program": "dft", "energy_above_hull_meV_per_atom": 45, "magnetic_order": "none"}, "notes_on_the_results": {"notes": ["The free electrons' plasma energy is 3.43 eV (3.8 across c and 2.6 along c). The plasmon is given for light polarised across c, where the crystal conducts best. That polarisation's ε₁ first rises through zero at 2.34 eV, but with an ε₂ of 2.5 that is too damped to count as a plasmon. With such a loss a zero counts only if its width is under a fifth of its energy, and this one's width is 0.85 eV. The lowest zero that is sharp, or has little loss, is the plasmon at 16.09 eV.", "Up to 8 eV, the mean ε₂ of the transitions between bands has local peaks of 39 at 0.9 eV and 9.1 at 5.8 eV. For light polarised across c, the ε₂ of the transitions between bands is already over 1 at 0.3 eV, the lowest energy that is looked at, so no onset is given. A clear window, in which it stays under 1 just above the plasmon, is looked for only where the plasmon lies under 5 eV.", "At 633 nm, depending on the polarisation, it reflects 53% across c and 51% along c, a contrast of 2 points.", "Between 0.5 and 5 eV, a small sphere of it in water absorbs with its most prominent peak at 1.95 eV, where its cross-section for each volume is 62 μm² per μm³ and ε is −3.0 + 3.0i for the polarisation that absorbs most. The sphere's plasmon needs ε₁ near −3.5 and a small ε₂.", "From 0.64 eV to 0.78 eV the crystal is hyperbolic: ε₁ is negative for one polarisation and positive for another, and in both larger in size than ε₂. The loss matters least at 0.72 eV, where ε is −50 + 21i across c and 33 + 23i along c. Its lower end is set by the positive ε₁, and just beyond it ε is 14 + 16i along c. Its upper end is set by the positive ε₁, and just beyond it ε is 43 + 43i along c."]}, "run_times": {"this_property": ["r²SCAN+rVV10 single point with independent-particle optics (8 atoms, 289 k-points, 136 bands, k·p interpolation between the k-points): 84 s on 4 vCPUs (Intel Xeon)."]}}